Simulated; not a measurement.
{"formula": "ZrOS", "space_group": "P4/nmm", "property": "electronic permittivity and Born charges", "method": {"name": "HSE06 perturbation theory, with the ions held, on the structure from r²SCAN", "program": "dft", "known_error": "In our tests of HSE06 on 19 crystals without moments, the electronic permittivity was typically 2% from the measured one, and at worst 35% too low."}, "notes": ["The indices and the reflectance, at normal incidence, hold well below the gap and above the vibrations, and the polarisability is by Clausius and Mossotti's relation. A single permittivity is a mean over directions, and the single index and the reflectance follow from the mean electronic permittivity. The principal indices are listed lowest first, and the birefringence is their spread.", "Tensors have x along a and y in the plane of a and b, and a Born tensor is that of the atom at its site's listed position, with a row for each direction of the field.", "The structure's stability wasn't tested in HSE06.", "The remaining notes are on the crystal's structure and ground state.", "A real form can lie above another if it is made at high pressure or temperature. DFT can also misrank two forms, as r²SCAN puts rutile above anatase, and hcp Co above bcc.", "The gap in r²SCAN is typically 20 to 30% too narrow, by our tests."], "caution": "Some of these results are doubtful; see the notes after them.", "structure": {"origin_choice": 2, "cell": {"a": 3.601, "c": 6.377}, "sites": [["Zr", "2c", 0.25, 0.25, 0.1958], ["O", "2a", 0.75, 0.25, 0], ["S", "2c", 0.25, 0.25, 0.6288]], "relaxed_in": "r²SCAN", "starting_structure": "a calculated one from the Materials Project"}, "values": {"electronic_permittivity": 8.53, "refractive_index": 2.92, "principal_refractive_indices": [2.865, 2.948, 2.948], "birefringence": 0.083, "reflectance_below_the_gap": 0.24, "electronic_polarisability_Å3_per_formula_unit": 7.06, "electronic_permittivity_tensor": [[8.69, 0, 0], [0, 8.69, 0], [0, 0, 8.21]], "born_charges_e": [{"site": "Zr", "mean": 5.29, "tensor": [[5.13, 0, 0], [0, 5.13, 0], [0, 0, 5.61]]}, {"site": "O", "mean": -3.01, "tensor": [[-2.58, 0, 0], [0, -2.58, 0], [0, 0, -3.87]]}, {"site": "S", "mean": -2.28, "tensor": [[-2.55, 0, 0], [0, -2.55, 0], [0, 0, -1.74]]}]}, "ground_state": {"method": "r²SCAN", "program": "dft", "energy_above_hull_meV_per_atom": 29, "magnetic_order": "none"}, "notes_on_the_results": {"notes": ["Where the gap without exact exchange is narrow or closed, as it is here, HSE06's electronic permittivity can be far off.", "The remaining notes are on the crystal's structure and ground state.", "The crystal lies 29 meV per atom above another structure of this formula, a measured one (COD 9009070) in space group P2_13."]}, "run_times": {"this_property": ["HSE06 single point (6 atoms, 100 k-points): 9 s on 16 vCPUs (AMD EPYC).", "HSE06 DFPT permittivity and Born charges with their ground state (6 atoms, 100 k-points, 400-point k-mesh for the field's response in a reduced basis, 864-point k-mesh for the sum of the electric susceptibility, 32-point k-mesh for the exact exchange in that response): 5.3 min on 16 vCPUs (AMD EPYC).", "Together these used 88 vCPU-minutes."]}}